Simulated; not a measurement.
{"fragment": "CH2CC", "formula": "C3H2", "face": "Mo(111)", "about": "Part of a network of reactions for the thermal atomic layer deposition of Mo on itself. The slab was cut from the crystal at rev-vdW-DF2's lattice (a = 3.149 Å), and is 9.7 Å thick, with its lowest 50% of atoms held. In rev-vdW-DF2 its surface energy is 8% above that of the lowest face that was tried, (110). In rev-vdW-DF2's tests of this slab with Cl, CO and an adatom, a finer k-mesh than the energies' moved an energy of adsorption by up to 0.03 eV (1.5%), a wider cell (where the site was the same) by 0.010 eV (0.6%), and more held layers by 0.06 eV (3.7%), where the percentages are of those energies' mean size.", "method": "Plane-wave PAW DFT. rev-vdW-DF2 made the structures and vibrations, from starts that learned potentials proposed, and r²SCAN+rVV10, optB88-vdW and RPBE are single points on those structures. optB88-vdW is close kin to rev-vdW-DF2, so their agreement shows little, and RPBE has no dispersion, so it binds large fragments too weakly. A star marks what is adsorbed. Each fragment is alone in its cell on a clean face, where a film that grows is crowded and rough. Energies are electronic, with no zero-point energy unless they say so. The slab is Mo84, with its lowest 42 atoms held, in a cell of 1.20 nm² by 25 Å, with a dipole correction. Its k-mesh is 2×2 shifted for structures and 3×3 shifted for energies, which are extrapolated from a Gaussian smearing of 0.2 eV. Each energy had a search for lower electronic states. rev-vdW-DF2's also tested for a magnet, and the other methods have spin only where it found one. Free molecules and solids were relaxed in rev-vdW-DF2 too, in cells and meshes of their own, and each method has one cutoff for them and the slab. Atoms count as bonded within 1.22 times the sum of their covalent radii plus 0.1 Å, and hollows of different stacking aren't told apart. Wavenumbers are with the slab held still, so by the reduced mass the stretch of a bond to one of its atoms is too low, by up to about half where that atom is much the lighter.", "search": "The learned potential PET-MAD relaxed 112 starts, which were made by docking it at random sites. It then tried 64 changes to the lowest. Another learned potential relaxed 144 more starts. DFT relaxed 2 of the proposed structures.", "known_errors": ["Against 9 binding energies of H, O and small molecules on Ru, Rh and Ir, derived from measurements, the mean absolute error was 0.33 eV (29% of the mean size) in rev-vdW-DF2, 0.49 (43%) in r²SCAN+rVV10, 0.33 (29%) in optB88-vdW and 0.29 (25%) in RPBE. In rev-vdW-DF2, all of them were too strong. RPBE's error is mostly that of NH₃ and two alkanes, which it binds too weakly or not at all. In rev-vdW-DF2, 7 differences between them of over 0.2 eV (0.61 on average) were 25% off, and 100% had the right sign. So rev-vdW-DF2 missed our pass mark (0.2 eV and 25%, with differences under 50% off and 85% right in sign). Trends between faces are barely tested. No measured case had a halogen, a precursor or a large ligand, or was on Mo or a compound.", "A random 75 early fragments were searched again, about three times as hard and from another seed. In rev-vdW-DF2 that found a state over 0.1 eV lower (3% of a mean formation energy) in 6 of them, by at most 0.8 eV. The larger ones among them had had about 50 to 65 starts on PET-MAD, where later ones have 112."], "formation_energy_eV": {"reaction": "3 CH4(g) → CH2CC* + 5 H2(g)", "rev-vdW-DF2": 2.07, "r²SCAN+rVV10": 2.35, "optB88-vdW": 2.2, "RPBE": 3.13, "range": "1.06 eV, 43% of their mean size (0.28 eV without RPBE)", "signs": "agree"}, "in_rev-vdW-DF2": {"bonded": "C to 4 Mo (×2); C to 1 Mo", "bonds_to_the_slab_Å": {"C1–Mo(s)": [2.13, 2.2, 2.22, 2.22], "C2–Mo(s)": [2.22, 2.42, 2.52, 2.52], "C3–Mo(s)": [2.23]}, "own_bonds_Å": {"C1–C2": 1.44, "C2–C3": 1.44, "C3–H4": 1.1, "C3–H5": 1.1}, "bader_charge_e": -1.63, "bader_charges_e": {"C1": -0.92, "C2": -0.49, "C3": -0.26, "H4": 0.02, "H5": 0.02}, "work_function_eV": {"clean": 4.27, "with_it": 4.26}, "d_band_centre_of_the_bonded_atoms_when_clean_eV": -0.16, "largest_move_of_a_slab_atom_Å": 0.12, "wavenumbers_cm-1": "173 258 313 360 395 431 529 554 788 915 1020 1244 1376 2945 3023", "structure_Å": "C1 0.00 0.00 0.48; C2 1.01 -0.95 0.88; C3 2.04 -0.74 1.86; H4 2.01 0.19 2.46; H5 2.41 -1.62 2.40; Mo(s) 0.93 -0.16 -1.51; Mo(s) -1.76 0.33 -0.69; Mo(s) 0.07 2.17 0.03; Mo(s) -0.72 -2.06 0.06; Mo(s) 1.75 -2.64 -0.67; Mo(s) 3.37 -0.59 0.07"}, "run_times": ["a search for a fragment's poses with the learned potential PET-MAD (89 atoms): 477 s on 16 vCPUs (AMD EPYC).", "relaxations with a learned potential, and not DFT (89 atoms): 18 s on one shared H100.", "rev-vdW-DF2 relaxation of a slab, 3 runs (84 to 89 atoms): 71 to 191 s each on 16 vCPUs (AMD EPYC, Intel Xeon).", "rev-vdW-DF2 single point on a slab, with a search for lower electronic states, 3 runs (84 to 89 atoms): 55 to 929 s each on 16 vCPUs (AMD EPYC, Intel Xeon).", "r²SCAN+rVV10 single point on a slab, with a search for lower electronic states, 2 runs (84 to 89 atoms): 183 to 676 s each on 16 vCPUs (AMD EPYC, Intel Xeon).", "optB88-vdW single point on a slab, with a search for lower electronic states, 2 runs (84 to 89 atoms): 81 to 95 s each on 16 vCPUs (AMD EPYC, Intel Xeon).", "RPBE single point on a slab, with a search for lower electronic states, 2 runs (84 to 89 atoms): 55 to 168 s each on 16 vCPUs (AMD EPYC, Intel Xeon).", "rev-vdW-DF2 force constants of an adsorbate by finite differences in the DFT code (89 atoms): 553 s on 16 vCPUs (AMD EPYC)."]}